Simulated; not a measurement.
{"formula": "Ba3TmRu2O9", "space_group": "P6_3/mmc", "property": "refractive index and optical absorption", "method": {"name": "r²SCAN by independent particles, moved to HSE06's gap, without excitons, local fields, phonons or spin–orbit coupling", "program": "our DFT code", "known_error": "We have no test on magnets or with 4f electrons held in the core, and in our tests on 54 other crystals with direct gaps over 1.2 eV, it missed the refractive index measured below the gap by 3% on average."}, "notes": ["The onsets share the error of HSE06's gap. In our one test on a magnet of a 4d or 5d metal HSE06's gap was about 2 eV wider than the measured one, and in 44 magnetic insulators of 3d metals it missed by 0.7 eV on average.", "The remaining notes are on the crystal's structure and ground state.", "Tm is calculated as trivalent, with its 4f electrons held in the core, so their moment and levels are left out. Its PAW file is pslibrary's, regenerated with an added f projector that was set by agreement with VASP.", "Tm's empty 4f level may really lie below the conduction band, and narrow the gap.", "r²SCAN can choose the wrong magnetic order, or give one to a crystal that really has none."], "caution": "Some of these results are doubtful; see the notes after them.", "structure": {"cell": {"a": 5.886, "c": 14.348}, "sites": [["Ba", "2b", 0, 0, 0.25], ["Ba", "4f", "1/3", "2/3", 0.096], ["Tm", "2a", 0, 0, 0], ["Ru", "4f", "1/3", "2/3", 0.6609], ["O", "6h", 0.5111, 0.0222, 0.25], ["O", "12k", 0.1746, 0.3492, 0.5872]], "relaxed_in": "r²SCAN", "starting_structure": "a measured one from the Crystallography Open Database"}, "values": {"refractive_index_at_long_wavelengths": 2.45, "electronic_permittivity": 5.98, "refractive_index_at_589_nm": 2.38, "refractive_index_at_589_nm_by_polarisation": {"across c": 2.07, "along c": 2.92}, "birefringence_at_long_wavelengths": 0.355, "birefringence_at_589_nm": 0.852, "abbe_number": null, "onset_of_direct_absorption_at_1_per_μm_eV": 1.67, "onset_above_band_gap_eV": 0.1, "onset_of_direct_absorption_at_10_per_μm_eV": 1.87, "direct_absorption_at_589_nm_per_μm": 3.3, "efficiency_of_an_ideal_solar_cell_0.5_μm_thick_by_direct_absorption_percent": 26.5}, "ground_state": {"method": "r²SCAN", "program": "our DFT code", "energy_above_hull_meV_per_atom": 0, "magnetic_order_without_4f_moments": "antiferromagnetic"}, "notes_on_the_results": {"notes": ["Every transition is moved up by 0.89 eV, which makes the least direct gap 1.67 eV, as in HSE06. The band gap in HSE06 is 1.57 eV, and without phonons nothing is absorbed between the two.", "The transition across r²SCAN's least direct gap, at L, is weak: its Kane energy 2|p|²/m is 0.02 eV, as a mean over polarisations (0.00 across c and 0.07 along c). No transition at that point up to 3.0 eV higher has a mean Kane energy of 1 eV.", "The polarisations' onsets lie close together: their spread, from where one reaches 1 per μm to where all do, is 0.08 eV.", "Up to 9 eV, the mean ε₂, smoothed, has 6 peaks, of which the lowest in energy and the most prominent are 3.2 at 1.9 eV, 5.9 at 2.5 eV, 3.0 at 3.9 eV and 6.1 at 6.3 eV.", "Light of 589 nm lies above the direct gap, so the index there is the real part of a complex one, which we haven't tested and which can change fast with the wavelength. The mean index doesn't rise from 656 nm to 486, where it is 3.14 and 1.39, so it has no Abbe number.", "Sunlight (AM1.5G) offers 26.6 mA/cm² above the band gap of 1.57 eV, of which a film 500 nm thick on a mirror, with no reflection at its front, absorbs 22.7 by direct transitions. With only the radiative loss of a perfect absorber with that gap, a film's efficiency would be 26.5%. That is as uncertain as the absorption near the edge.", "The shift exceeds the gap that it corrects, so the strength of the absorption near the edge is uncertain. Where that absorption is strong, the index is uncertain too, even at long wavelengths. In a magnet one shift for all transitions is crude, and those within an ion's own shell, which colour many such crystals, are missing. The 4f electrons of Tm are held in the core, so every transition from or to them is missing, and the real crystal can absorb light below these onsets.", "The remaining notes are on the crystal's structure and ground state.", "Without a U, the gap in r²SCAN of a compound with moments on an open d shell can be several times too narrow.", "The ground state leaves out spin–orbit coupling, which is strong on Ru, and can change or remove the moments, and with them the order and any gap."]}, "run_times": {"this_property": ["Our DFT code, HSE06 single point with band energies (30 atoms, 32 k-points, bands at 2 k-points, spin-polarised): 4.9 min on 16 vCPUs (AMD EPYC).", "Our DFT code, r²SCAN single point with independent-particle optics, 2 runs (30 atoms, 147 k-points, spin-polarised): 62 s (1 k-point for the optics, 99 empty bands) and 28 min (152 empty bands) on 16 vCPUs (AMD EPYC).", "Together these used 8.9 vCPU-hours."]}}